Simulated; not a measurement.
{"formula": "InGeTe3", "space_group": "P-31m", "property": "point defect", "of": {"defect": "Sb on Te's site"}, "method": {"name": "HSE06 supercell at one k-point, with the atoms held where r²SCAN+rVV10 left them after a search in PBEsol, and corrected for its size", "program": "VASP 6.6.1, with our DFT code for the band gap and the permittivities, and pydefect 0.10.1 for the correction", "known_error": "Only two deep acceptors' levels were checked, which were 0.06 and 0.13 eV deeper than measured."}, "notes": ["Charges from +3 to −1 were calculated, in a supercell of 50 atoms whose images lie 10.2 Å apart. There, at one mean-value k-point, away from Γ, VASP relaxed 17 defect structures with PBEsol, and then, with r²SCAN+rVV10, the best at each charge that the defect held. A relaxation stops, often at its first step in the second functional, once it is predicted to gain under 4 meV more in the first or 8 meV in the second, and that gain is counted. One that runs out of steps may have up to 50 meV left. The size correction (after Kumagai and Oba) uses a static permittivity of 10 to 22 by axis.", "Only the nearest neighbours are listed, so longer bonds may be left out.", "The remaining notes are on the crystal's structure and ground state.", "Without spin–orbit coupling, a narrow gap in r²SCAN+rVV10 of a compound of Sb, Te, Hg or Tl can be too wide as well as too narrow.", "With spin–orbit coupling a gap in r²SCAN+rVV10 is usually too narrow, so it needn't be nearer the real one than the gap without."], "caution": "Some of these results are doubtful; see the notes after them.", "structure": {"cell": {"a": 7.145, "c": 7.215}, "sites": [["In", "2c", "1/3", "2/3", 0], ["Ge", "2e", 0, 0, 0.1667], ["Te", "6k", 0.3468, 0, 0.2639]], "relaxed_in": "r²SCAN+rVV10", "starting_structure": "a calculated one, made by putting other elements into a structure from the Materials Project or the Crystallography Open Database and relaxing it with the learned potential PET-OMat"}, "values": {"host_band_gap_eV": 1.05, "stable_charges": [3, 1, -1], "transition_levels": [{"charges": "+3/+1", "above_valence_band_eV": 0.22, "below_conduction_band_eV": 0.83}, {"charges": "+1/-1", "above_valence_band_eV": 0.52, "below_conduction_band_eV": 0.53}]}, "ground_state": {"method": "r²SCAN+rVV10", "program": "our DFT code", "energy_above_hull_meV_per_atom": 0, "magnetic_order": "none"}, "notes_on_the_results": {"notes": ["VASP then ran HSE06 on five of the defect's structures and on the perfect cell, with the atoms held. Those are the states that were stable in r²SCAN or might become so, and the hybrid hasn't tested any other charge. The valence-band top is the perfect cell's highest level, moved by r²SCAN's step from its k-point to the true top, and the gap of 1.1 eV is HSE06's by our DFT code. These values leave out spin–orbit coupling, which narrows the ground state's gap by 0.24 eV.", "As the Fermi level rises through the gap, the defect's charge goes from +3 to +1, then −1. (+3/+1) lies 0.22 eV above the valence-band top and 0.83 eV below the conduction-band bottom. It takes more than one electron at once (negative U), and there the charge +2 lies 0.18 eV higher. (+1/−1) lies 0.52 eV above the valence-band top and 0.53 eV below the conduction-band bottom. It takes more than one electron at once (negative U), and there the charge 0 lies 0.22 eV higher.", "Counting from the valence-band top, the study from r²SCAN+rVV10's energies, in the same gap, has (+3/+1) at 0.17 eV; (+1/−1) at 0.45 eV.", "At a charge of −1, it has 1 Ge at 2.59 Å and 2 In at 2.92 Å, where Te had 1 Ge at 2.58 Å and 2 In at 3.01 Å. At a charge of +1, it has 1 Ge at 2.65 Å, 1 Te at 2.90 Å and 1 In at 3.07 Å, where Te had 1 Ge at 2.58 Å and 2 In at 3.01 Å (of which 1 In is now 4.07 Å away), and lies 0.7 Å off the site. At a charge of +3, it has 1 Ge at 2.73 Å and 2 Te at 2.87 Å, where Te had 1 Ge at 2.58 Å and 2 In at 3.01 Å (of which 2 In are now 4.28 Å away), and lies 1.2 Å off the site.", "That near the valence-band top, and at so high a charge, (+3/+1) may not lie in the gap at all, given the error of the correction for the cell's size."]}, "run_times": {"this_property": ["Our DFT code, r²SCAN single point, 2 runs (10 atoms): 10 s (4×4×4 k-mesh) and 15 s (150 k-points) on 4 vCPUs (AMD EPYC).", "Our DFT code, r²SCAN single point with band energies (10 atoms, 81 k-points, bands at 65 k-points): 20 s on 16 vCPUs (Intel Xeon).", "Our DFT code, r²SCAN single point with band energies, 4 runs (10 atoms): from 11 s (4×4×4 k-mesh, bands at 4 k-points) to 24 s (81 k-points, bands at 54 k-points) on 4 vCPUs (AMD EPYC), summing to 68 s.", "Our DFT code, HSE06 single point with band energies (10 atoms, 4×4×4 k-mesh, bands at 5 k-points): 2.1 min on 16 vCPUs (AMD EPYC).", "Our DFT code, r²SCAN DFPT Γ-point phonons, permittivity and Born charges with their ground state (10 atoms, 81 k-points, further k-points of its own for the field's response): 75 s on 16 vCPUs (AMD EPYC).", "pydefect, finite-size charge corrections, 22 runs: 2 to 3 s each on 4 vCPUs, summing to 49 s.", "Its runs, timed or not, include those on the perfect crystal, and the semilocal search for the defect's structures."]}}